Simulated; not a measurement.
{"formula": "Li4BiNiO6", "space_group": "C2", "property": "Bader charges", "method": {"name": "r²SCAN+U (U = 2.4 eV on Ni), with Bader's analysis of the density", "program": "our DFT code", "known_error": "In our tests on over 100 crystals, our DFT code's and VASP's mean charges of an element differed by 0.01 e in the median, and by about 0.3 e at most, in perchlorates, where our DFT code's match a calculation with all the electrons."}, "notes": ["Sites are numbered by element in the order of the structure's list, and are given only where an element's atoms differ by 0.05 e or more.", "A Bader charge is not an oxidation state: in a salt it's usually smaller, and in an alloy it also counts how the atoms share the space.", "Our own script averages the atoms' charges, and gives any maximum of the density on a bond between two like atoms of a non-metal or metalloid to those atoms.", "The values leave out spin–orbit coupling.", "The remaining notes are on the crystal's structure and ground state.", "In our tests on oxides, the gap in r²SCAN with a U missed measured ones by 0.5 eV on average, and was about as often too wide as too narrow.", "r²SCAN+U can choose the wrong magnetic order, or give one to a crystal that really has none."], "caution": "The crystal's structure or ground state is in some doubt; see the notes after the results.", "values": {"mean_charges_e": {"Li": 0.9, "Bi": 2.54, "Ni": 1.42, "O": -1.26}, "charges_of_unlike_sites_e": {"O1": -1.23, "O2": -1.31, "O3": -1.25}, "mean_basin_volumes_Å3": {"Li": 3.0, "Bi": 12.1, "Ni": 7.5, "O": 13.7}}, "structure": {"cell": {"a": 5.133, "b": 9.134, "c": 5.103, "beta": 107.76}, "sites": [["Li", "2a", 0, 0, 0], ["Li", "2a", 0, 0.3136, 0], ["Li", "2a", 0, 0.6878, 0], ["Li", "2b", 0, 0.1636, 0.5], ["Bi", "2b", 0, 0.4997, 0.5], ["Ni", "2b", 0, 0.8293, 0.5], ["O", "4c", 0.2313, 0.8321, 0.277], ["O", "4c", 0.2328, 0.6664, 0.7418], ["O", "4c", 0.2428, 0.9802, 0.7416]], "relaxed_in": "r²SCAN+U (U = 2.4 eV on Ni)", "starting_structure": "a calculated one from the Open Quantum Materials Database"}, "ground_state": {"method": "r²SCAN+U", "program": "our DFT code", "energy_above_hull_meV_per_atom": 6, "magnetic_order": "antiferromagnetic", "kind_of_order_is_decided_in_this_method": false}, "notes_on_the_results": {"notes": ["The remaining notes are on the crystal's structure and ground state.", "The magnetic order is undecided, since the lowest states are too close to rank with confidence.", "The gap depends on the order: in r²SCAN+U and on the same k-points, another state, with a net moment of 1.0 μB per formula unit, has a gap that is 0.26 eV narrower."]}, "run_times": {"this_property": ["Our DFT code, r²SCAN+U single point with Bader charges (24 atoms, 160 k-points, spin-polarised): 97 s on 16 vCPUs (Intel Xeon)."]}}